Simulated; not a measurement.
{"formula": "PrBO3", "space_group": "Pnma", "property": "Seebeck coefficient against doping and temperature", "of": {"carriers": "holes"}, "method": {"name": "Boltzmann equation at a constant relaxation time, on HSE06's bands without spin–orbit coupling, as our own script fitted them to its levels and r²SCAN's", "program": "Our DFT code and BoltzTraP2 26.3.1", "known_error": "In our only tests with gaps over 1 eV in r²SCAN, on three oxides and TiCoSb, whose gaps reach 2.2 eV, it fell short of all 14 measured coefficients, typically by a third. Those tests were with spin–orbit coupling."}, "notes": ["BoltzTraP2 interpolated the bands from 169 k-points that symmetry leaves distinct, and misses further points near the edges by about 3 meV.", "Each mass is that of one parabolic band with as many holes and the same conductivity or Seebeck coefficient.", "While one sign of carrier conducts, the coefficient depends on how the relaxation time changes with energy, and not on its length. The second set of values has scattering in proportion to the density of states, which in doped crystals missed measurements by more, nearly always falling short, and sometimes had the wrong sign.", "Doping only moves the Fermi level in the static crystal's bands, which is crude at 10²¹ per cm³. Phonon drag and polarons are left out, and whether the crystal can be so doped or so heated isn't calculated.", "The remaining notes are on the crystal's structure and ground state.", "Pr is calculated as trivalent, with its 4f electrons held in the core, so their moment and levels are left out. Its PAW file is pslibrary's, regenerated with an added f projector that was set by agreement with VASP.", "Pr's filled 4f level can really lie above the anions' bands, and narrow the gap greatly.", "The gap in r²SCAN is usually too narrow, unless a real 4f level lies inside it."], "caution": "Some of these results are doubtful; see the notes after them.", "values": {"net_doping_per_cm3": [1e+18, 1e+19, 1e+20, 1e+21], "seebeck_coefficient_microvolt_per_K": {"300 K": [631, 433, 237, 77], "600 K": [712, 514, 317, 135], "900 K": [759, 561, 363, 173]}, "seebeck_coefficient_with_scattering_by_density_of_states_microvolt_per_K": {"300 K": [595, 397, 203, 35], "600 K": [666, 468, 271, 88], "900 K": [712, 514, 316, 128]}, "seebeck_coefficient_by_axis_microvolt_per_K": {"a": {"300 K": [652, 454, 260, 93], "600 K": [733, 535, 338, 149], "900 K": [790, 592, 394, 206]}, "b": {"300 K": [635, 437, 242, 84], "600 K": [722, 523, 327, 146], "900 K": [770, 571, 374, 183]}, "c": {"300 K": [625, 427, 231, 65], "600 K": [697, 498, 301, 115], "900 K": [739, 540, 343, 151]}}, "conductivity_over_relaxation_time_1e18_per_ohm_m_s": {"300 K": [0.022, 0.22, 2.2, 19], "600 K": [0.019, 0.19, 1.9, 17], "900 K": [0.016, 0.16, 1.6, 15]}, "conductivity_over_relaxation_time_by_axis_1e18_per_ohm_m_s": {"a": {"300 K": [0.0015, 0.015, 0.15, 1.7], "600 K": [0.0016, 0.016, 0.16, 1.5], "900 K": [0.0015, 0.015, 0.15, 1.4]}, "b": {"300 K": [0.036, 0.36, 3.6, 33], "600 K": [0.033, 0.33, 3.3, 30], "900 K": [0.03, 0.3, 2.9, 28]}, "c": {"300 K": [0.029, 0.29, 2.8, 22], "600 K": [0.023, 0.23, 2.2, 18], "900 K": [0.018, 0.18, 1.8, 15]}}, "fermi_level_below_the_valence_band_top_eV": {"300 K": [-0.13, -0.07, -0.01, 0.11], "600 K": [-0.31, -0.19, -0.07, 0.08], "900 K": [-0.52, -0.34, -0.16, 0.05]}, "conductivity_mass_in_electron_masses": {"300 K": [1.3, 1.3, 1.3, 1.5], "600 K": [1.5, 1.5, 1.5, 1.7], "900 K": [1.7, 1.7, 1.7, 1.9]}, "seebeck_mass_in_electron_masses": {"300 K": [2.9, 2.9, 2.8, 2.7], "600 K": [2.7, 2.7, 2.7, 2.6], "900 K": [2.6, 2.6, 2.6, 2.5]}, "highest_power_factor_over_relaxation_time_1e10_W_per_m_K2_s": {"300 K": 14, "600 K": 31, "900 K": 44}, "doping_at_that_power_factor_per_cm3": {"300 K": 3e+20, "600 K": 7e+20, "900 K": 1e+21}, "seebeck_coefficient_at_that_power_factor_microvolt_per_K": {"300 K": 155, "600 K": 162, "900 K": 173}, "gap_of_these_bands_eV": 6.34}, "structure": {"cell": {"a": 5.799, "b": 5.074, "c": 8.178}, "sites": [["Pr", "4c", 0.2428, 0.25, 0.0846], ["B", "4c", 0.0837, 0.25, 0.7384], ["O", "4c", 0.0992, 0.25, 0.5717], ["O", "8d", 0.0878, 0.0167, 0.8234]], "relaxed_in": "r²SCAN", "starting_structure": "a calculated one from the Materials Project"}, "ground_state": {"method": "r²SCAN", "program": "our DFT code", "energy_above_hull_meV_per_atom": 0, "magnetic_order_without_4f_moments": "none"}, "notes_on_the_results": {"notes": ["The bands are r²SCAN's, corrected by a fit to HSE06's own levels at 58 k-points. Near the edges the fit misses a point that is left out of it by about 3 meV, on average.", "The bands have a gap of 6.34 eV, against a gap of 5.20 eV in r²SCAN. The 4f electrons of Pr are held in the core. That leaves out their moments, which would scatter the carriers, and their levels, which may lie in the gap and trap them.", "Within 0.3 eV of their top, the valence bands have maxima at Γ (one valley), at the zone-boundary point k = (0.5, 0, 0) (one valley, 0.01 eV lower) and at a point near k = (0, 0, 0.25) (2 valleys, 0.27 eV lower). Here k is in the reciprocal axes of the conventional cell. Valleys with a barrier of under 15 meV between them count as one.", "These bands leave out spin–orbit coupling, which our DFT code can't give with the PAW files that we made to hold 4f in the core. It would change the coefficient wherever it splits or moves a band's edge. In VASP's r²SCAN, the bands have a gap of 5.21 eV with it, and a gap of 5.23 eV without.", "The values without an axis are for grains of all orientations side by side. It can conduct under 5% as well along a as it does at best, so the coefficient there is of little use.", "The highest power factor is sought among the dopings of 10¹⁷ to 10²¹ per cm³ that give the coefficient the carriers' own sign, and leave the Fermi level within 0.5 eV of the gap. At 900 K it is still rising at one of those limits.", "The remaining notes are on the crystal's structure and ground state.", "Only estimates put some other structures of this formula higher, so one may still be lower. They rest on stored DFT results in VASP's r²SCAN, shifted by a fit to the scale of our DFT code's r²SCAN. Only the shift depends on structures that a learned potential relaxed."]}, "run_times": {"this_property": ["Our DFT code, r²SCAN single point with band energies, 2 runs (20 atoms, 36 k-points): 8 s (bands at 42 k-points) and 15 s (bands at 116 k-points) on 16 vCPUs (Intel Xeon).", "Our DFT code, r²SCAN single point with band energies, 4 runs (20 atoms, 36 k-points): from 12 s (bands at 10 k-points) to 19 s (bands at 21 k-points) on 4 vCPUs (Intel Xeon), summing to 67 s.", "Gaussian-process model of a hybrid's correction to the bands, 3 runs: 2 s each on 4 vCPUs (AMD EPYC), summing to 6 s.", "Our DFT code, HSE06 single point with band energies, 2 runs (20 atoms, 24 k-points, light settings): 4.4 min (bands at 20 k-points) and 4.5 min (bands at 28 k-points) on 16 vCPUs.", "BoltzTraP2, band interpolation and Boltzmann transport (20 atoms, 15 bands, 169 irreducible k-points): 4 s on 4 vCPUs (AMD EPYC).", "BoltzTraP2, band interpolation and search for valleys (20 atoms, 15 bands, 169 irreducible k-points): 2 s on 4 vCPUs (AMD EPYC).", "Together these used 2.6 vCPU-hours."]}}